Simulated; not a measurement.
{"formula": "Ba2CrO4", "space_group": "Pnma", "property": "Bader charges", "method": {"name": "r²SCAN+U (U = 1 eV on Cr), with Bader's analysis of the density", "program": "our DFT code", "known_error": "In our tests on over 100 crystals, our DFT code's and VASP's mean charges of an element differed by 0.01 e in the median, and by about 0.3 e at most, in perchlorates, where our DFT code's match a calculation with all the electrons."}, "notes": ["A Bader charge is not an oxidation state: in a salt it's usually smaller, and in an alloy it also counts how the atoms share the space.", "Our own script averages the atoms' charges, and gives any maximum of the density on a bond between two like atoms of a non-metal or metalloid to those atoms.", "The remaining notes are on the crystal's structure and ground state.", "In our tests on oxides, the gap in r²SCAN with a U missed measured ones by 0.5 eV on average, and was about as often too wide as too narrow.", "r²SCAN+U can choose the wrong magnetic order, or give one to a crystal that really has none."], "caution": "The crystal's structure or ground state is in some doubt; see the notes after the results.", "structure": {"cell": {"a": 7.638, "b": 5.9, "c": 10.525}, "sites": [["Ba", "4c", 0.0058, 0.25, 0.1961], ["Ba", "4c", 0.3493, 0.25, 0.9261], ["Cr", "4c", 0.2816, 0.25, 0.5783], ["O", "4c", 0.0106, 0.25, 0.9197], ["O", "4c", 0.1887, 0.25, 0.4217], ["O", "8d", 0.1916, 0.0046, 0.648]], "relaxed_in": "r²SCAN+U (U = 1 eV on Cr)", "starting_structure": "a measured one from the Crystallography Open Database"}, "values": {"mean_charges_e": {"Ba": 1.58, "Cr": 1.89, "O": -1.27}, "mean_basin_volumes_Å3": {"Ba": 23.8, "Cr": 8.2, "O": 15.7}}, "ground_state": {"method": "r²SCAN+U", "program": "our DFT code", "energy_above_hull_meV_per_atom": 0, "magnetic_order": "ferrimagnetic", "kind_of_order_is_decided_in_this_method": false}, "notes_on_the_results": {"notes": ["The remaining notes are on the crystal's structure and ground state.", "The crystal's relaxation began in space group Pna2_1 with 28 atoms in the primitive cell, and ended within 0.03 Å of the higher symmetry of space group Pnma.", "The magnetic order is undecided, since the lowest states are too close to rank with confidence.", "The gap depends on the order: in r²SCAN+U and on the same k-points, another state, with opposed spins and no net moment, has a gap that is 0.07 eV wider."]}, "run_times": {"this_property": ["Our DFT code, r²SCAN+U single point with Bader charges (28 atoms, 80 k-points, spin-polarised): 2.1 min on 16 vCPUs (AMD EPYC)."]}}